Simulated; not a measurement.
{"formula": "LuNi4Sn", "space_group": "F-43m", "property": "relaxed structure and formation energy", "method": {"name": "r²SCAN", "program": "dft", "known_error": "On alloys and other crystals with few anions or none in our tests, it missed measured formation enthalpies by 0.05 eV per atom and volumes by 1.5% on average. Its competing phases and elements may have used one too. Put on one zero, their energies agreed within 0.13 meV per atom in nine of ten, but about one magnetic run in fifty ended in another state."}, "notes": ["A learned potential took the relaxation's first steps, and DFT finished it. No distortion of lower symmetry was looked for, except any that an order of spins or orbitals brings, so the crystal may be unstable against one.", "The values with spin–orbit coupling rest on a further run, with no atom moved. All the others leave it out.", "The hull is built from a list of measured and predicted phases of these elements, in the same method. Most of those were relaxed by a learned potential and then loosely by DFT, which in a few left the potential's cell as it was.", "In our tests the cohesive energies of 22 transition metals missed by 0.4 eV per atom on average, and a compound carries its elements' errors in proportion.", "The states at the Fermi level are averaged over about 0.1 eV.", "Our list of phases has no other structure of this formula, so none was compared.", "r²SCAN puts grey tin, the reference for Sn, about 0.1 eV per atom too far below white tin, the metal (against the real difference in Mehl et al., arXiv:2010.07168). So a metal's formation energy can be about 0.1 eV too high for each Sn atom, as our fit to measured intermetallics also finds, with a wide scatter. That changes its energy above the hull only where elemental Sn is a competing phase."], "values": {"formation_energy_eV_per_atom": -0.365, "energy_above_hull_meV_per_atom": 8, "cohesive_energy_eV_per_atom": 4.73, "band_gap_eV": 0.0, "states_at_fermi_level_per_eV_per_atom": 0.69, "unenhanced_sommerfeld_coefficient_mJ_per_K2_per_mol_of_atoms": 1.64, "density_g_per_cm3": 10.56, "volume_Å3_per_atom": 13.85, "magnetic_order": "none", "formation_energy_with_spin_orbit_eV_per_atom": -0.367, "band_gap_with_spin_orbit_eV": 0.0, "states_at_fermi_level_with_spin_orbit_per_eV_per_atom": 0.71, "dimensions_of_bonding": 3, "is_polar": false, "nearest_neighbours_Å": {"Ni–Ni": 2.44, "Lu–Ni": 2.87, "Ni–Sn": 2.87}, "neighbours": {"Lu": "12 Ni at 2.87 Å and 4 Sn at 3.00 Å", "Ni": "6 Ni (3 at 2.44 and 3 at 2.46 Å), 3 Sn at 2.87 Å and 3 Lu at 2.87 Å [icosahedron]", "Sn": "12 Ni at 2.87 Å and 4 Lu at 3.00 Å"}, "lowest_mixture_of_other_formulas": [{"formula": "LuNi5Sn", "space_group": "Pnma", "share_of_atoms": 0.778, "formation_energy_eV_per_atom": -0.331, "structure_is_from": "the Materials Project"}, {"formula": "LuNi2Sn", "space_group": "P6_3/mmc", "share_of_atoms": 0.222, "formation_energy_eV_per_atom": -0.52, "structure_is_from": "OQMD"}], "energy_above_that_mixture_meV_per_atom": 8}, "measured": ["Measured at an unlisted temperature: a = 6.981 Å (Ukrains'kii Fizichnii Zhurnal (Ukrainian Edition) 28, 1093, 1983; COD 1522916). The relaxed volume is 2.3% smaller. In the measured cell, the relaxed fractional coordinates put every atom within 0.02 Å of its measured place.", "Measured: volume 14.18 Å³/atom (diffraction)."], "structure": {"cell": {"a": 6.927}, "sites": [["Lu", "4a", 0, 0, 0], ["Ni", "16e", 0.6246, 0.6246, 0.6246], ["Sn", "4c", 0.25, 0.25, 0.25]], "relaxed_in": "r²SCAN", "before_relaxation": {"source": "a measured one from the Crystallography Open Database", "space_group": "F-43m", "cell": {"a": 6.981}, "sites": [["Lu", "4a", 0, 0, 0], ["Ni", "16e", 0.623, 0.623, 0.623], ["Sn", "4c", 0.25, 0.25, 0.25]]}}, "notes_on_the_results": {"notes": ["The formation energy is relative to hcp Lu (ferromagnetic in r²SCAN, unlike the real metal; the moments lower it by about 25 meV per atom), ferromagnetic fcc Ni and grey Sn.", "The LuNi₂Sn in the mixture lies 40 meV per atom below a measured form, which is in space group Fm-3m (COD 1522915).", "The relaxed crystal is itself among the listed phases, one from the Materials Project, and the Materials Project or the COD lists a sample in its space group.", "No lower state came from starting with parallel or opposed spins."]}, "run_times": {"relaxation_and_ground_state": ["r²SCAN single point, 13 runs: from 5 s (6 atoms, 7×7×7 k-mesh, light settings) to 26 s (12 atoms, 216 k-points, spin-polarised, light settings) on 4 vCPUs (AMD EPYC), summing to 3.3 min.", "r²SCAN relaxation (6 atoms, 432 k-points, 7 steps): 17 s on 4 vCPUs (AMD EPYC).", "r²SCAN single point with band energies (6 atoms, 8×8×8 k-mesh, bands at 108 k-points): 17 s on 4 vCPUs (AMD EPYC).", "r²SCAN single point with density of states (6 atoms, 6×6×6 k-mesh, 12×12×12 k-mesh for the density of states): 13 s on 4 vCPUs (AMD EPYC).", "r²SCAN+SOC single point with density of states (6 atoms, 6×6×6 k-mesh, 12×12×12 k-mesh for the density of states): 14 s on 16 vCPUs (AMD EPYC).", "Together these used 20 vCPU-minutes."]}}